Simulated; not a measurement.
{"series": "dissociative adsorption, as the crystal changes (reaction: Si₂H₆(g) → Si₂H₅* + H*; face: (001)-2×1; cover of the other sites: H; site: the two atoms of one dimer)", "what_changes": "the crystal", "about": "These values are gathered from the members' own records, and the series may have further members that aren't given here. A pair of members is compared in the methods that have both. The methods disagree on it if two put it in opposite orders, each by more than any stated margin, and it's otherwise too close to tell if one is within that margin. Signs are counted likewise. A percentage is null where the mean size is within the margin. Agreement between methods doesn't show that they're right.", "quantities": [{"quantity": "the barrier from the lowest earlier minimum on the surface to the saddle, in eV", "methods_and_checks": ["Plane-wave PAW DFT on slabs in the DFT code, with no zero-point terms. A learned potential proposed the structures, r²SCAN+rVV10 converged them, and any other method is a single point on those. This sort of step missed our check against measurements. Against 3 measured activation energies of hydrides' and HCl's sticking on Si(001) and Ge(001), with zero-point terms added and the lowest of our mechanisms for each, r²SCAN+rVV10 was off by 0.33 eV on average (98% of their mean size), and too low in each. On the same structures the error was 0.26 eV (77%) in HSE06-D3(BJ), 0.21 eV (62%) in rev-vdW-DF2, 0.19 eV (57%) in RPBE. An apparent activation energy of sticking is only a rough measure of the saddle's energy from the gas. RPBE has no dispersion term, so can put a state that dispersion binds, as it does a large adsorbed molecule, far too high. The methods' agreement is therefore also counted without it. A value “on a cluster” is a hybrid's on the slab, corrected to the named method on a cluster that is cut from it, and so isn't independent of that hybrid's."], "members": [{"member": "Ge, at the two atoms of one dimer (bare Ge and bare Ge)", "r²SCAN+rVV10": 0.47, "HSE06-D3(BJ)": 0.56, "rev-vdW-DF2": 0.61, "RPBE": 0.4, "ωB97M-V on a cluster": 0.72}, {"member": "Si, at the two atoms of one dimer (bare Si and bare Si)", "r²SCAN+rVV10": 0.14, "CCSD(T) on a cluster": 0.25, "HSE06-D3(BJ)": 0.16, "rev-vdW-DF2": 0.19, "RPBE": 0.17, "ωB97M-V on a cluster": 0.27}], "agreement": {"margin": 0.03, "all methods but RPBE and ωB97M-V on a cluster and CCSD(T) on a cluster": {"on_each_member's_sign": {"agree": 2, "disagree": 0}, "on_each_pair's_order": {"agree": 1, "disagree": 0}}, "all methods": {"on_each_member's_sign": {"agree": 2, "disagree": 0}, "on_each_pair's_order": {"agree": 1, "disagree": 0}}, "HSE06-D3(BJ) against r²SCAN+rVV10": {"on_each_member's_sign": {"agree": 2, "disagree": 0}, "on_each_pair's_order": {"agree": 1, "disagree": 0}, "mean_difference": 0.055, "mean_absolute_difference_as_percent_of_the_mean_size": 18.0, "mean_absolute_difference_in_changes_between_members_as_percent_of_their_mean_size": 21.2}, "rev-vdW-DF2 against r²SCAN+rVV10": {"on_each_member's_sign": {"agree": 2, "disagree": 0}, "on_each_pair's_order": {"agree": 1, "disagree": 0}, "mean_difference": 0.095, "mean_absolute_difference_as_percent_of_the_mean_size": 31.1, "mean_absolute_difference_in_changes_between_members_as_percent_of_their_mean_size": 27.3}, "RPBE against r²SCAN+rVV10": {"on_each_member's_sign": {"agree": 2, "disagree": 0}, "on_each_pair's_order": {"agree": 1, "disagree": 0}, "mean_difference": -0.02, "mean_absolute_difference_as_percent_of_the_mean_size": 16.4, "mean_absolute_difference_in_changes_between_members_as_percent_of_their_mean_size": 30.3}, "ωB97M-V on a cluster against r²SCAN+rVV10": {"on_each_member's_sign": {"agree": 2, "disagree": 0}, "on_each_pair's_order": {"agree": 1, "disagree": 0}, "mean_difference": 0.19, "mean_absolute_difference_as_percent_of_the_mean_size": 62.3, "mean_absolute_difference_in_changes_between_members_as_percent_of_their_mean_size": 36.4}}}, {"quantity": "the largest rise on the whole way from the reactants to the products, any desorption included, in eV", "methods_and_checks": ["Plane-wave PAW DFT on slabs in the DFT code, with no zero-point terms. A learned potential proposed the structures, r²SCAN+rVV10 converged them, and any other method is a single point on those. This sort of step missed our check against measurements. Against 3 measured activation energies of hydrides' and HCl's sticking on Si(001) and Ge(001), with zero-point terms added and the lowest of our mechanisms for each, r²SCAN+rVV10 was off by 0.33 eV on average (98% of their mean size), and too low in each. On the same structures the error was 0.26 eV (77%) in HSE06-D3(BJ), 0.21 eV (62%) in rev-vdW-DF2, 0.19 eV (57%) in RPBE. An apparent activation energy of sticking is only a rough measure of the saddle's energy from the gas. RPBE has no dispersion term, so can put a state that dispersion binds, as it does a large adsorbed molecule, far too high. The methods' agreement is therefore also counted without it. A value “on a cluster” is a hybrid's on the slab, corrected to the named method on a cluster that is cut from it, and so isn't independent of that hybrid's."], "members": [{"member": "Ge, at the two atoms of one dimer (bare Ge and bare Ge)", "r²SCAN+rVV10": 0.47, "HSE06-D3(BJ)": 0.56, "rev-vdW-DF2": 0.61, "RPBE": 0.67, "ωB97M-V on a cluster": 0.72}, {"member": "Si, at the two atoms of one dimer (bare Si and bare Si)", "r²SCAN+rVV10": 0.14, "CCSD(T) on a cluster": 0.25, "HSE06-D3(BJ)": 0.16, "rev-vdW-DF2": 0.19, "RPBE": 0.31, "ωB97M-V on a cluster": 0.27}], "agreement": {"margin": 0.03, "all methods but RPBE and ωB97M-V on a cluster and CCSD(T) on a cluster": {"on_each_member's_sign": {"agree": 2, "disagree": 0}, "on_each_pair's_order": {"agree": 1, "disagree": 0}}, "all methods": {"on_each_member's_sign": {"agree": 2, "disagree": 0}, "on_each_pair's_order": {"agree": 1, "disagree": 0}}, "HSE06-D3(BJ) against r²SCAN+rVV10": {"on_each_member's_sign": {"agree": 2, "disagree": 0}, "on_each_pair's_order": {"agree": 1, "disagree": 0}, "mean_difference": 0.055, "mean_absolute_difference_as_percent_of_the_mean_size": 18.0, "mean_absolute_difference_in_changes_between_members_as_percent_of_their_mean_size": 21.2}, "rev-vdW-DF2 against r²SCAN+rVV10": {"on_each_member's_sign": {"agree": 2, "disagree": 0}, "on_each_pair's_order": {"agree": 1, "disagree": 0}, "mean_difference": 0.095, "mean_absolute_difference_as_percent_of_the_mean_size": 31.1, "mean_absolute_difference_in_changes_between_members_as_percent_of_their_mean_size": 27.3}, "RPBE against r²SCAN+rVV10": {"on_each_member's_sign": {"agree": 2, "disagree": 0}, "on_each_pair's_order": {"agree": 1, "disagree": 0}, "mean_difference": 0.185, "mean_absolute_difference_as_percent_of_the_mean_size": 60.7, "mean_absolute_difference_in_changes_between_members_as_percent_of_their_mean_size": 9.1}, "ωB97M-V on a cluster against r²SCAN+rVV10": {"on_each_member's_sign": {"agree": 2, "disagree": 0}, "on_each_pair's_order": {"agree": 1, "disagree": 0}, "mean_difference": 0.19, "mean_absolute_difference_as_percent_of_the_mean_size": 62.3, "mean_absolute_difference_in_changes_between_members_as_percent_of_their_mean_size": 36.4}}}, {"quantity": "the saddle's energy from the gas, in eV", "methods_and_checks": ["Plane-wave PAW DFT on slabs in the DFT code, with no zero-point terms. A learned potential proposed the structures, r²SCAN+rVV10 converged them, and any other method is a single point on those. This sort of step missed our check against measurements. Against 3 measured activation energies of hydrides' and HCl's sticking on Si(001) and Ge(001), with zero-point terms added and the lowest of our mechanisms for each, r²SCAN+rVV10 was off by 0.33 eV on average (98% of their mean size), and too low in each. On the same structures the error was 0.26 eV (77%) in HSE06-D3(BJ), 0.21 eV (62%) in rev-vdW-DF2, 0.19 eV (57%) in RPBE. An apparent activation energy of sticking is only a rough measure of the saddle's energy from the gas. RPBE has no dispersion term, so can put a state that dispersion binds, as it does a large adsorbed molecule, far too high. The methods' agreement is therefore also counted without it. A value “on a cluster” is a hybrid's on the slab, corrected to the named method on a cluster that is cut from it, and so isn't independent of that hybrid's."], "members": [{"member": "Ge, at the two atoms of one dimer (bare Ge and bare Ge)", "r²SCAN+rVV10": -0.01, "HSE06-D3(BJ)": -0.11, "rev-vdW-DF2": 0.16, "RPBE": 0.67, "ωB97M-V on a cluster": 0.11}, {"member": "Si, at the two atoms of one dimer (bare Si and bare Si)", "r²SCAN+rVV10": -0.32, "CCSD(T) on a cluster": -0.2, "HSE06-D3(BJ)": -0.49, "rev-vdW-DF2": -0.23, "RPBE": 0.31, "ωB97M-V on a cluster": -0.3}], "agreement": {"margin": 0.03, "all methods but RPBE and ωB97M-V on a cluster and CCSD(T) on a cluster": {"on_each_member's_sign": {"agree": 1, "disagree": 1}, "on_each_pair's_order": {"agree": 1, "disagree": 0}}, "all methods": {"on_each_member's_sign": {"agree": 0, "disagree": 2}, "on_each_pair's_order": {"agree": 1, "disagree": 0}}, "HSE06-D3(BJ) against r²SCAN+rVV10": {"on_each_member's_sign": {"agree": 1, "disagree": 0, "too_close_to_tell": 1}, "on_each_pair's_order": {"agree": 1, "disagree": 0}, "mean_difference": -0.135, "mean_absolute_difference_as_percent_of_the_mean_size": 81.8, "mean_absolute_difference_in_changes_between_members_as_percent_of_their_mean_size": 22.6}, "rev-vdW-DF2 against r²SCAN+rVV10": {"on_each_member's_sign": {"agree": 1, "disagree": 0, "too_close_to_tell": 1}, "on_each_pair's_order": {"agree": 1, "disagree": 0}, "mean_difference": 0.13, "mean_absolute_difference_as_percent_of_the_mean_size": 78.8, "mean_absolute_difference_in_changes_between_members_as_percent_of_their_mean_size": 25.8}, "RPBE against r²SCAN+rVV10": {"on_each_member's_sign": {"agree": 0, "disagree": 1, "too_close_to_tell": 1}, "on_each_pair's_order": {"agree": 1, "disagree": 0}, "mean_difference": 0.655, "mean_absolute_difference_as_percent_of_the_mean_size": 397.0, "mean_absolute_difference_in_changes_between_members_as_percent_of_their_mean_size": 16.1}, "ωB97M-V on a cluster against r²SCAN+rVV10": {"on_each_member's_sign": {"agree": 1, "disagree": 0, "too_close_to_tell": 1}, "on_each_pair's_order": {"agree": 1, "disagree": 0}, "mean_difference": 0.07, "mean_absolute_difference_as_percent_of_the_mean_size": 42.4, "mean_absolute_difference_in_changes_between_members_as_percent_of_their_mean_size": 32.3}}}, {"quantity": "the adsorption energy, in eV", "methods_and_checks": ["Plane-wave PAW DFT on slabs in the DFT code, with no zero-point terms. A learned potential proposed the structures, r²SCAN+rVV10 converged them, and any other method is a single point on those. This sort of step missed our check against measurements. Against 3 measured activation energies of hydrides' and HCl's sticking on Si(001) and Ge(001), with zero-point terms added and the lowest of our mechanisms for each, r²SCAN+rVV10 was off by 0.33 eV on average (98% of their mean size), and too low in each. On the same structures the error was 0.26 eV (77%) in HSE06-D3(BJ), 0.21 eV (62%) in rev-vdW-DF2, 0.19 eV (57%) in RPBE. An apparent activation energy of sticking is only a rough measure of the saddle's energy from the gas. RPBE has no dispersion term, so can put a state that dispersion binds, as it does a large adsorbed molecule, far too high. The methods' agreement is therefore also counted without it. A value “on a cluster” is a hybrid's on the slab, corrected to the named method on a cluster that is cut from it, and so isn't independent of that hybrid's."], "members": [{"member": "Ge, at the two atoms of one dimer (bare Ge and bare Ge)", "r²SCAN+rVV10": -0.48, "HSE06-D3(BJ)": -0.67, "rev-vdW-DF2": -0.44, "RPBE": 0.27, "ωB97M-V on a cluster": -0.62}, {"member": "Si, at the two atoms of one dimer (bare Si and bare Si)", "r²SCAN+rVV10": -0.46, "CCSD(T) on a cluster": -0.45, "HSE06-D3(BJ)": -0.65, "rev-vdW-DF2": -0.43, "RPBE": 0.15, "ωB97M-V on a cluster": -0.57}], "agreement": {"margin": 0.03, "all methods but RPBE and ωB97M-V on a cluster and CCSD(T) on a cluster": {"on_each_member's_sign": {"agree": 2, "disagree": 0}, "on_each_pair's_order": {"agree": 0, "disagree": 0, "too_close_to_tell": 1}}, "all methods": {"on_each_member's_sign": {"agree": 0, "disagree": 2}, "on_each_pair's_order": {"agree": 0, "disagree": 1}}, "HSE06-D3(BJ) against r²SCAN+rVV10": {"on_each_member's_sign": {"agree": 2, "disagree": 0}, "on_each_pair's_order": {"agree": 0, "disagree": 0, "too_close_to_tell": 1}, "mean_difference": -0.19, "mean_absolute_difference_as_percent_of_the_mean_size": 40.4, "mean_absolute_difference_in_changes_between_members_as_percent_of_their_mean_size": null}, "rev-vdW-DF2 against r²SCAN+rVV10": {"on_each_member's_sign": {"agree": 2, "disagree": 0}, "on_each_pair's_order": {"agree": 0, "disagree": 0, "too_close_to_tell": 1}, "mean_difference": 0.035, "mean_absolute_difference_as_percent_of_the_mean_size": 7.4, "mean_absolute_difference_in_changes_between_members_as_percent_of_their_mean_size": null}, "RPBE against r²SCAN+rVV10": {"on_each_member's_sign": {"agree": 0, "disagree": 2}, "on_each_pair's_order": {"agree": 0, "disagree": 0, "too_close_to_tell": 1}, "mean_difference": 0.68, "mean_absolute_difference_as_percent_of_the_mean_size": 144.7, "mean_absolute_difference_in_changes_between_members_as_percent_of_their_mean_size": null}, "ωB97M-V on a cluster against r²SCAN+rVV10": {"on_each_member's_sign": {"agree": 2, "disagree": 0}, "on_each_pair's_order": {"agree": 0, "disagree": 0, "too_close_to_tell": 1}, "mean_difference": -0.125, "mean_absolute_difference_as_percent_of_the_mean_size": 26.6, "mean_absolute_difference_in_changes_between_members_as_percent_of_their_mean_size": null}}}, {"quantity": "the reaction energy, in eV", "methods_and_checks": ["Plane-wave PAW DFT on slabs in the DFT code, with no zero-point terms. A learned potential proposed the structures, r²SCAN+rVV10 converged them, and any other method is a single point on those. This sort of step missed our check against measurements. Against 3 measured activation energies of hydrides' and HCl's sticking on Si(001) and Ge(001), with zero-point terms added and the lowest of our mechanisms for each, r²SCAN+rVV10 was off by 0.33 eV on average (98% of their mean size), and too low in each. On the same structures the error was 0.26 eV (77%) in HSE06-D3(BJ), 0.21 eV (62%) in rev-vdW-DF2, 0.19 eV (57%) in RPBE. An apparent activation energy of sticking is only a rough measure of the saddle's energy from the gas. RPBE has no dispersion term, so can put a state that dispersion binds, as it does a large adsorbed molecule, far too high. The methods' agreement is therefore also counted without it. A value “on a cluster” is a hybrid's on the slab, corrected to the named method on a cluster that is cut from it, and so isn't independent of that hybrid's."], "members": [{"member": "Ge, at the two atoms of one dimer (bare Ge and bare Ge)", "note": "In RPBE another of its products lies lower.", "r²SCAN+rVV10": -1.86, "HSE06-D3(BJ)": -2.04, "rev-vdW-DF2": -1.47, "RPBE": -0.85}, {"member": "Si, at the two atoms of one dimer (bare Si and bare Si)", "r²SCAN+rVV10": -2.53, "CCSD(T) on a cluster": -2.57, "HSE06-D3(BJ)": -2.69, "rev-vdW-DF2": -2.32, "RPBE": -1.68, "ωB97M-V on a cluster": -2.62}], "agreement": {"margin": 0.03, "all methods but RPBE and CCSD(T) on a cluster and ωB97M-V on a cluster": {"on_each_member's_sign": {"agree": 2, "disagree": 0}, "on_each_pair's_order": {"agree": 1, "disagree": 0}}, "all methods": {"on_each_member's_sign": {"agree": 2, "disagree": 0}, "on_each_pair's_order": {"agree": 1, "disagree": 0}}, "HSE06-D3(BJ) against r²SCAN+rVV10": {"on_each_member's_sign": {"agree": 2, "disagree": 0}, "on_each_pair's_order": {"agree": 1, "disagree": 0}, "mean_difference": -0.17, "mean_absolute_difference_as_percent_of_the_mean_size": 7.7, "mean_absolute_difference_in_changes_between_members_as_percent_of_their_mean_size": 3.0}, "rev-vdW-DF2 against r²SCAN+rVV10": {"on_each_member's_sign": {"agree": 2, "disagree": 0}, "on_each_pair's_order": {"agree": 1, "disagree": 0}, "mean_difference": 0.3, "mean_absolute_difference_as_percent_of_the_mean_size": 13.7, "mean_absolute_difference_in_changes_between_members_as_percent_of_their_mean_size": 26.9}, "RPBE against r²SCAN+rVV10": {"on_each_member's_sign": {"agree": 2, "disagree": 0}, "on_each_pair's_order": {"agree": 1, "disagree": 0}, "mean_difference": 0.93, "mean_absolute_difference_as_percent_of_the_mean_size": 42.4, "mean_absolute_difference_in_changes_between_members_as_percent_of_their_mean_size": 23.9}}}]}